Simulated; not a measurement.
{"formula": "Sr3Al2Si4", "space_group": "C2/m", "property": "relaxed structure and formation energy", "method": {"name": "r²SCAN", "program": "dft", "known_error": "On alloys and other crystals with few anions or none in our tests, it missed measured formation enthalpies by 0.05 eV per atom and volumes by 1.5% on average. Its competing phases and elements may have used any of our builds. Put on one zero, their energies agreed within 0.13 meV per atom in nine of ten, but about one magnetic run in fifty ended in another state."}, "notes": ["A learned potential took the relaxation's first steps, and DFT finished it. No distortion of lower symmetry was looked for, except any that an order of spins or orbitals brings, so the crystal may be unstable against one.", "The hull is built from a list of measured and predicted phases of these elements, in the same method. Most of those were relaxed by a learned potential and then loosely by DFT, which in a few left the potential's cell as it was.", "The states at the Fermi level are averaged over about 0.1 eV.", "A label such as Sr1 counts that element's sites, in the structure's order.", "The formation energy is relative to fcc Sr (ferromagnetic in r²SCAN, unlike the real metal; the moments lower that metal by about 8 meV per Sr atom), fcc Al and diamond Si."], "structure": {"cell": {"a": 11.898, "b": 4.24, "c": 8.622, "beta": 94.03}, "sites": [["Sr", "2a", 0, 0, 0], ["Sr", "4i", 0.3339, 0, 0.3295], ["Al", "4i", 0.3898, 0, 0.7237], ["Si", "4i", 0.0587, 0, 0.3935], ["Si", "4i", 0.281, 0, 0.9535]], "relaxed_in": "r²SCAN", "before_relaxation": {"source": "a calculated one from the Alexandria database", "space_group": "C2/m", "cell": {"a": 11.924, "b": 4.21, "c": 8.685, "beta": 94.64}, "sites": [["Sr", "2a", 0, 0, 0], ["Sr", "4i", 0.334, 0, 0.3304], ["Al", "4i", 0.3904, 0, 0.7238], ["Si", "4i", 0.0593, 0, 0.3953], ["Si", "4i", 0.2841, 0, 0.9532]]}}, "values": {"formation_energy_eV_per_atom": -0.431, "energy_above_hull_meV_per_atom": 22, "cohesive_energy_eV_per_atom": 3.9, "band_gap_eV": 0.0, "states_at_fermi_level_per_eV_per_atom": 0.36, "unenhanced_sommerfeld_coefficient_mJ_per_K2_per_mol_of_atoms": 0.85, "density_g_per_cm3": 3.29, "volume_Å3_per_atom": 24.1, "magnetic_order": "none", "dimensions_of_bonding": 3, "is_polar": false, "nearest_neighbours_Å": {"Si–Si": 2.38, "Al–Si": 2.44, "Sr–Si": 3.26}, "neighbours": {"Sr1": "8 Si (4 at 3.36, 2 at 3.40 and 2 at 3.42 Å), 4 Al at 3.38 Å and 6 Sr (4 at 4.15 and 2 at 4.24 Å)", "Sr2": "8 Si at 3.26 to 3.44 Å, 4 Al (1 at 3.35, 2 at 3.41 and 1 at 3.42 Å) and 6 Sr (2 at 4.15 and 4 at 4.24 Å)", "Al": "3 Si at 2.44 Å and 6 Sr at 3.35 to 3.42 Å", "Si1": "1 Si at 2.38 Å, 2 Al at 2.44 Å and 6 Sr at 3.36 to 3.43 Å", "Si2": "2 Si at 2.40 Å, 1 Al at 2.44 Å and 6 Sr at 3.26 to 3.44 Å"}, "lowest_mixture_of_other_formulas": [{"formula": "SrAlSi", "space_group": "P-6m2", "share_of_atoms": 0.667, "formation_energy_eV_per_atom": -0.466, "structure_is_from": "the Materials Project"}, {"formula": "SrSi2", "space_group": "P4_132", "share_of_atoms": 0.333, "formation_energy_eV_per_atom": -0.424, "structure_is_from": "the Materials Project"}], "energy_above_that_mixture_meV_per_atom": 22}, "notes_on_the_results": {"notes": ["Another structure of this formula, one built by analogy with a form of Sr₃Al₂Ge₄, in space group C2/m too but with its atoms arranged differently, lies 11 meV per atom below the crystal. That structure has a formation energy of −0.441 eV per atom and 23.7 Å³ per atom, and is listed with 9 atoms in its primitive cell. On its own mesh of k-points, that structure's gap is zero in r²SCAN.", "No lower state came from starting with parallel or opposed spins."]}, "run_times": {"relaxation_and_ground_state": ["The learned potential PET-MAD, first guess at the structure, which DFT may not use (9 atoms): 11 s on 4 vCPUs (AMD EPYC).", "r²SCAN single point, 4 runs (9 atoms): from 8 s (162 k-points, light settings) to 13 s (48 k-points, spin-polarised) on 4 vCPUs (AMD EPYC), summing to 40 s.", "r²SCAN single point, 9 runs: from 6 s (9 atoms, 162 k-points, spin-polarised, light settings) to 15 s (18 atoms, 96 k-points, spin-polarised, light settings) on 16 vCPUs (AMD EPYC), summing to 76 s.", "r²SCAN relaxation (9 atoms, 200 k-points, 6 steps): 12 s on 16 vCPUs (AMD EPYC).", "r²SCAN single point with band energies (9 atoms, 240 k-points, bands at 282 k-points): 8 s on 16 vCPUs (AMD EPYC).", "Together these used 29 vCPU-minutes."]}}